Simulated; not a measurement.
{"film": "amorphous In–La oxide (In:La = 5:1)", "defect": "an oxygen vacancy", "series": "Oxygen vacancies in amorphous In–La oxide (In:La = 5:1), from site to site", "method": "Plane-wave PAW DFT in our DFT code, at the one k-point (¼, ¼, ¼) and at the film's own fixed lattice. r²SCAN found the structures, with the middle of a smooth cutoff at 330 eV in the searches and then at 540 eV. HSE06, DD-PBE0 and HISS are single points at those structures, at 510 eV. DD-PBE0 has 1/ε∞ = 0.245 of exact exchange, by the film's calculated ε∞, and HISS is a double range-separated hybrid. An even number of electrons was relaxed without spin, and then tested for a lower magnetic state in r²SCAN, but in the hybrids only at saddles with a narrow gap. \"HSE06, relaxed\" is no single point, but has each structure converged again in HSE06. At each charge DFT relaxed starting structures about the site, and for a full shell that stayed there a learned potential proposed more. The lowest form at the site was taken, which needn't be the lowest in the cell. Where hops were searched, it then settled, step by step, into any lower minimum that it reaches with its electrons kept, either over less than 0.2 eV or, if that minimum is no hop away, by a way no higher than its lowest hop. Values are for the settled form unless they say otherwise. A vacancy lies at that O site of the perfect film which is left over when all O are matched to those by the least movement, so it can move while trapped electrons stay on some of the same metals. An ionised one often settles at another site, and its main level then includes that move. Annealing, which wasn't done, would let an ionised one find lower sites and the glass close up further about it, and so raise its levels. Where no other start held two electrons, some moved metals or an O by 1 to 3 Å to make room for them, and how fast such a form arises is unknown. A formation energy has the Fermi level at the conduction edge, counts O from ½O₂ and H from ½H₂ at rest, and has Kumagai and Oba's correction for a charge's images. A level (q/q′) is the Fermi level at which those charges tie. Levels are counted from the same method's conduction edge in the perfect cell, with its atoms at rest, so a negative one is in the gap and a positive one in the band. That edge is at Γ, from a 2×2×2 mesh. Electrons that spread over more than a quarter of the atoms are the band's, and give no value. Atoms' shares and charges, lengths and harmonic wavenumbers are r²SCAN's. A free energy adds the ideal gas and three modes for each atom that comes or goes, and no other change in the film's vibrations or edges. To see whether the glass itself had relaxed, each full shell's form was undone, with any missing O put back in the best of up to 25 holes. A form one hop away wasn't, and may include such a gain. It's the end of one of the lowest few hops, and others may end lower. A metal counts as bonded to O and to H within 2.65 and 2.45 Å for In and 3.2 and 2.9 Å for La. A bond to O is broken or made if it passes that by 0.15 Å on both sides. Coordinates are in Å from the O, the vacant site, the H or the middle of two H.", "film's_making": "The film is modelled by 6 cubic and periodic cells of 150 atoms, with no surface and no hydrogen of their own. They're fully oxidised (In at +3, La at +3), so no cation dopes them, and they have no carriers. A learned potential cooled each from a melt, at 30 K/ps from 1,900 to 700 K, at no pressure. Its cations began mixed at random, and cells so small can't show whether they would separate. r²SCAN relaxed the cells to zero pressure, though a cube keeps a shear stress, mostly of 1 to 2 GPa, and aged them: it put a vacancy (neutral, and +2) or a proton at each O, or a hydride beside each metal atom, relaxed, undid that and relaxed again, and kept forms that were over 0.04 eV lower with no O–O or metal–metal bond. A wider search can still find lower ones. A sputtered or ALD film isn't made so, and its structure may differ.", "known_errors": "A random sample of defects was repeated, across some tens of amorphous oxides of In or Sn with various other cations. At the same structures, 34 r²SCAN levels differed in VASP by 0.03 eV, and 70 formation energies by 0.05 (root mean squares; 2 and 4% of the gap). From each method's conduction edge, 136 levels lay on average 0.53 eV higher in r²SCAN than in the RPA with G₀W₀'s edge, and 0.38 higher in HSE06 (20 and 14% of G₀W₀'s gap). DD-PBE0's and HISS's differed from the RPA's by 2 and 4% of it (root mean squares), though their gaps are 19 and 23% wider. None of those was a one-electron level, or that of a hydroxyl's own search. The following tests are of the same methods in amorphous In–Ga–Zn oxides, and not in this film. At 34 sites r²SCAN's search was repeated with twice the effort and another seed. Of their 60 forms, 49 kept their energy within 0.05 eV. Seven came out lower, by up to 0.4 eV (about 30% of r²SCAN's gap), and four higher, by up to 0.75. Forms in five compositions were relaxed again in cells eight times as large, in r²SCAN at the lower cutoff and with no new search. Some bare vacancies then gave their electrons to the band, and fell by 0.4 to 1.5 eV (30% of r²SCAN's gap or more), so the small cell can hold forms that a film wouldn't. They were all three neutral ones whose filled level lay within 0.3 eV of the conduction edge, three of 13 from there to 0.7, and seven of nine at +1 within 0.6, but none of 13 deeper forms. With electrons kept at the defect, 39 levels moved by 0.05 eV (root mean square; 4% of that gap), and 81 formation energies by 0.06, but 20 others, in which more than five atoms move over 0.5 Å, by 0.18 (15%). Where the ionised vacancy barely stays at its site, how far it settles depends on the search. ", "lab_check": "Nothing that this method gives for defects in this film has been checked against measurements. Against six measured amorphous oxides with Sn or Mg, HSE06's gaps were on average 31% too narrow, and HISS's and DD-PBE0's 12 and 15% off (root mean squares). What follows is of the same method in oxides of In, Ga and Zn alone. We found no measured thermodynamic level or formation energy of this defect in an amorphous film, so those and their trends with composition are unchecked. In crystalline ZnO, each method makes the vacancy deep, with no stable +1 charge, as is observed. Its filled level's depth there was 32% (1.0 eV) less than its absorption peak's energy in HSE06, which misses our bar of 0.8 eV, and 9 to 11% less in DD-PBE0 and HISS. With no bar set, 53 neutral vacancies' filled levels in amorphous InGaZnO₄ were compared with the mean optical depths of states in two sorts of transistor, which were put down to vacancies only by comparison with DFT. On average HSE06's were 17 and 31% too shallow, DD-PBE0's 36 and 13% too deep, and HISS's within 15%. HSE06's gap of amorphous InGaZnO₄ is 21% under measured ones, and DD-PBE0's and HISS's are 8 to 9% over.", "cell": {"atoms": "In50 La10 O90", "side_Å": 12.79, "film's_density_g/cm³": 6.82}, "site": "cell 5, site 84 (In3La), an O that was chosen at random, apart from its cell's others", "that_O_in_the_perfect_film": {"its_metals_(and_how_many_O_each_has)": "In at 2.12 Å (6 O), In at 2.25 Å (6 O), In at 2.31 Å (6 O), La at 2.59 Å (9 O)", "Bader_charge_e": -1.3, "electron's_potential_energy_over_the_mean_at_O_eV": 0.19, "atoms_within_3.5_Å_xyz": "O 0.00 0.00 0.00; In -0.27 -1.95 0.79; In -0.80 0.03 -2.10; In 1.38 1.84 -0.19; La -1.81 1.45 1.15; O -2.47 -1.03 0.85; O 0.93 1.51 -2.29; O -2.34 1.27 -1.18; O 0.85 -1.23 -2.67; O -0.02 3.00 0.84; O 3.05 0.57 -0.61; O 2.17 1.50 1.93; O 2.16 -2.02 1.63; O -0.57 0.70 3.26; O 0.92 -3.31 -0.48"}, "cell's_gap_eV": {"r²SCAN": 1.55, "HSE06": 2.46, "DD-PBE0": 3.11, "HISS": 3.3, "HSE06, relaxed": 2.57}, "calculated_static_permittivity_in_the_correction": 17.0, "charges": [{"charge": "+2", "starting_structures": "28, of which 1 went to another place or bonding", "film's_change": {"furthest_move": "O by 0.41 Å"}, "atoms_within_3.5_Å_xyz": "In -0.36 -2.23 0.90; In -0.81 -0.02 -2.35; O -2.03 1.03 -1.07; O -2.17 -1.03 0.88; In 1.60 2.14 -0.22; La -1.88 1.57 1.20; O 0.90 1.51 -2.20; O 0.89 -1.23 -2.40; O 0.00 2.99 0.77; O 1.93 -1.93 1.55; O 3.04 0.63 -0.60; O 2.18 1.53 1.88; O -0.54 0.72 3.21", "formation_energy_eV": {"r²SCAN": 3.69, "HSE06": 3.62, "DD-PBE0": 4.24, "HISS": 4.52}, "of_which_the_images'_correction_in_r²SCAN_eV": 0.36, "a_lower_form_one_hop_away": {"hop": "the vacancy moves", "barrier_in_r²SCAN_eV": 0.49, "formation_energy_eV": {"r²SCAN": 2.51, "HSE06": 2.41, "DD-PBE0": 3.03, "HISS": 3.18, "HSE06, relaxed": 2.45}}}, {"charge": "+1", "starting_structures": "3", "trapped_electrons": {"of_the_highest_filled_level": "In with 4 O has 32% (and gains 0.49 e), In with 5 O has 4% (and gains 0.08 e)", "closest_of_those_metals": "In–In at 3.67 Å, against 3.54 in the perfect film"}, "film's_change": {"furthest_move": "O by 0.71 Å", "move_over_0.5_Å": "1 O", "bonds_made": "1 La–O"}, "trapped_electrons'_Kohn–Sham_level_eV": {"r²SCAN": -0.48, "HSE06": -0.86, "DD-PBE0": -1.48, "HISS": -1.28, "HSE06, relaxed": -0.86}, "formation_energy_eV": {"r²SCAN": 3.58, "HSE06": 3.41, "DD-PBE0": 3.73, "HISS": 3.99, "HSE06, relaxed": 3.47}, "of_which_the_images'_correction_in_r²SCAN_eV": 0.11}, {"charge": "0", "starting_structures": "31", "trapped_electrons": {"of_the_highest_filled_level": "In with 4 O has 31% (and gains 0.86 e), In with 5 O has 6% (and gains 0.16 e)", "closest_of_those_metals": "In–In at 3.41 Å, against 3.54 in the perfect film"}, "film's_change": {"furthest_move": "O by 0.80 Å", "move_over_0.5_Å": "1 O", "bonds_made": "1 La–O"}, "atoms_within_3.5_Å_xyz": "In -0.44 -1.91 0.65; In -0.82 -0.07 -2.19; In 1.53 2.07 -0.20; O -2.16 1.15 -1.12; La -1.90 1.53 1.18; O 0.89 1.51 -2.20; O -2.56 -0.95 0.87; O 0.89 -1.25 -2.62; O -0.03 3.00 0.80; O 3.02 0.60 -0.62; O 2.16 1.48 1.89; O -0.59 0.73 3.24", "trapped_electrons'_Kohn–Sham_level_eV": {"r²SCAN": -0.31, "HSE06": -0.67, "DD-PBE0": -1.27, "HISS": -0.97, "HSE06, relaxed": -0.77}, "formation_energy_eV": {"r²SCAN": 3.56, "HSE06": 3.27, "DD-PBE0": 3.3, "HISS": 3.66, "HSE06, relaxed": 3.29}, "a_lower_form_one_hop_away": {"hop": "the vacancy moves", "barrier_in_r²SCAN_eV": 0.55, "formation_energy_eV": {"r²SCAN": 2.4, "HSE06": 1.89, "DD-PBE0": 1.91, "HISS": 2.07, "HSE06, relaxed": 1.89}}}], "level_(+2/0)_from_the_conduction_edge_eV": {"r²SCAN": -0.07, "HSE06": -0.18, "DD-PBE0": -0.47, "HISS": -0.43}, "that_level_with_the_lower_forms_one_hop_away_eV": {"r²SCAN": -0.06, "HSE06": -0.26, "DD-PBE0": -0.56, "HISS": -0.56, "HSE06, relaxed": -0.28}, "stable_charge_at_the_conduction_edge,_before_any_hop": {"r²SCAN": "0", "HSE06": "0", "DD-PBE0": "0", "HISS": "0"}, "those_methods_agree_on_it": true, "levels_with_every_charge_at_the_chosen_site_eV": {"(+2/+1)": {"r²SCAN": -0.11, "HSE06": -0.21, "DD-PBE0": -0.51, "HISS": -0.52}, "(+1/0)": {"r²SCAN": -0.03, "HSE06": -0.14, "DD-PBE0": -0.44, "HISS": -0.34, "HSE06, relaxed": -0.18}}, "correlation_energy_U_there,_the_second_electron's_level_less_the_first's_eV": {"r²SCAN": 0.08, "HSE06": 0.07, "DD-PBE0": 0.07, "HISS": 0.18}, "notes": ["At charge +2, relaxing in HSE06 led to another structure, with a move of 0.6 Å, so that has no value.", "At charge +1, in r²SCAN, the highest filled level lies over the conduction edge or within 0.6 eV of it, so in a larger cell the band may take its electrons.", "HSE06's relaxation of the perfect film moved an atom by 0.6 Å, so its formation energies may include a change of the film's own."], "note_on_the_runs": "A run of rough relaxations has up to four, with the time of all and the steps of the longest.", "run_times": ["rough r²SCAN relaxations of a search, in our DFT code, 21 runs (149 to 150 atoms): 67 to 1,371 s each on 4 vCPUs (AMD EPYC, Intel Xeon).", "relaxations with a learned potential, and not DFT, 2 runs (149 atoms): 5 to 7 s each on one shared H100.", "r²SCAN relaxation and single point, in our DFT code, 5 runs (149 to 150 atoms): 153 to 658 s each on 8 vCPUs (AMD EPYC, Intel Xeon).", "single points in HSE06, DD-PBE0, HISS, with the search for lower states, in our DFT code, 4 runs (149 to 150 atoms): 633 to 9,459 s each on 16 vCPUs (AMD EPYC, Intel Xeon).", "HSE06 relaxation and single point, in our DFT code, 4 runs (149 to 150 atoms): 371 to 1,765 s each on 16 vCPUs (AMD EPYC).", "the molecule O₂ in each method, in our DFT code (2 atoms): 634 s on 8 vCPUs (Intel Xeon).", "r²SCAN force constants by finite differences, in our DFT code (150 atoms): 545 s on 8 vCPUs (Intel Xeon).", "single points in r²SCAN, HSE06, DD-PBE0, HISS, with the search for lower states, in our DFT code (150 atoms): 6,931 s on 32 vCPUs (Intel Xeon).", "single points in HSE06, with the search for lower states, in our DFT code (150 atoms): 34 s on one H100."]}